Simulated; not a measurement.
{"formula": "Tl2YScTe4", "space_group": "P2/m", "property": "spin–orbit splittings at the band edges", "method": {"name": "r²SCAN with spin–orbit coupling", "program": "dft", "known_error": "In our tests on 11 semiconductors with no atom heavier than tellurium, r²SCAN's split-off energies were typically 5% under the measured ones (in Carrier and Wei, arXiv:cond-mat/0403409), while its gaps are usually too narrow, and its spin splittings have had only one test against measurement (Sakano et al., arXiv:1205.3005)."}, "notes": ["The bands, and so the gap, were made self-consistent with spin–orbit coupling, with no atom moved.", "The crystal has an inversion, which with time reversal keeps every level twofold, so no band's spins are split.", "Coordinates of k are in the reciprocal axes of the conventional cell.", "The remaining notes are on the crystal's structure and ground state.", "The ground state's two gaps alone don't show whether spin–orbit coupling has inverted the bands.", "With spin–orbit coupling a gap in r²SCAN+rVV10 is usually too narrow, unless the bands are inverted, so it needn't be nearer the real one than the gap without."], "caution": "Some of these results are doubtful; see the notes after them.", "values": {"r²SCAN_gap_without_the_coupling_eV": 0.37, "r²SCAN_gap_with_the_coupling_eV": 0.24, "valence_top_at": "zone-boundary point k = (0, 0, 0.5)", "conduction_bottom_at": "zone-boundary point k = (0.5, 0.5, 0)", "valence_spin_splitting_meV": 0, "valence_spin_splitting_coefficient_α_eV_Å": 0, "conduction_spin_splitting_meV": 0, "conduction_spin_splitting_coefficient_α_eV_Å": 0}, "structure": {"cell": {"a": 7.493, "b": 4.321, "c": 8.44, "beta": 107.15}, "sites": [["Tl", "1a", 0, 0, 0], ["Tl", "1e", 0.5, 0.5, 0], ["Y", "1f", 0, 0.5, 0.5], ["Sc", "1g", 0.5, 0, 0.5], ["Te", "2m", 0.248, 0, 0.7129], ["Te", "2n", 0.2744, 0.5, 0.2927]], "relaxed_in": "r²SCAN+rVV10", "starting_structure": "a calculated one from the Alexandria database"}, "ground_state": {"method": "r²SCAN+rVV10", "program": "dft", "energy_above_hull_meV_per_atom": 8, "magnetic_order": "none"}, "notes_on_the_results": {"notes": ["In so narrow a gap the coupling may have inverted the bands, which this calculation doesn't check.", "Without the coupling, the valence edge at the zone-boundary point k = (0, 0, 0.5) has three levels within 1.03 eV. With it, the second pair of levels there lies 853 meV lower than the first, and the third 1.52 eV lower. The closest fit to one threefold level has a split-off energy of 837 meV. That doesn't count as a value, since levels so far apart may be unrelated, and fit by chance.", "Without the coupling, the conduction edge isn't a threefold level that lies clear of the other bands, so it gets no split-off energy.", "The remaining notes are on the crystal's structure and ground state.", "In r²SCAN+rVV10, a gap as narrow as this crystal's is often half the real one, or less."]}, "run_times": {"this_property": ["r²SCAN single point, 2 runs (8 atoms): 9 s (144 k-points) and 13 s (36 k-points) on 4 vCPUs.", "r²SCAN single point with band energies (8 atoms, 96 k-points, bands at 169 k-points): 6 s on 16 vCPUs (AMD EPYC).", "r²SCAN single point with band energies, 2 runs (8 atoms, 96 k-points): 17 s (bands at 20 k-points) and 32 s (bands at 47 k-points) on 4 vCPUs (Intel Xeon).", "r²SCAN+SOC single point with band energies (8 atoms, 60 k-points, with a search for the band edges over many further k-points): 9 s on 16 vCPUs (AMD EPYC).", "Together these used 8.7 vCPU-minutes."]}}